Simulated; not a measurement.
{"fragment": "C", "formula": "C", "covered_by": "CO*, 10 in the cell, or 9.4 a nm²", "face": "Rh(211)", "about": "Part of a network of reactions for the thermal atomic layer deposition of Rh on itself. The slab was cut from the crystal at rev-vdW-DF2's lattice (a = 3.811 Å), and is 8.4 Å thick, with its lowest 50% of atoms held. It has (111) terraces three atoms wide, between (100) steps. In rev-vdW-DF2's tests of this slab with Cl, CO and an adatom, a finer k-mesh than the energies' moved an energy of adsorption by up to 0.02 eV (1.3%), a wider cell (where the site was the same) by 0.006 eV (0.4%), and more held layers by 0.03 eV (1.7%), where the percentages are of those energies' mean size. The clean slab has no moment in rev-vdW-DF2, but r²SCAN+rVV10 has a magnetic state that is 2 meV an atom lower, which isn't used.", "method": "Plane-wave PAW DFT in our DFT code. rev-vdW-DF2 made the structures and vibrations, from starts that learned potentials proposed, and r²SCAN+rVV10, optB88-vdW and RPBE are single points on those structures. optB88-vdW is close kin to rev-vdW-DF2, so their agreement shows little. RPBE has no dispersion, so it binds large fragments too weakly, to the slab and to each other. A star marks what is adsorbed. Energies are electronic, with no zero-point energy unless they say so. PET-MAD ran with D3 dispersion. The slab is Rh72, with its lowest 36 atoms held, in a cell of 1.07 nm² by 25 Å, with a dipole correction. Its k-mesh is 2×2 shifted for structures and 3×3 for energies, which are extrapolated from a Gaussian smearing of 0.2 eV. Each energy had a search for lower electronic states. rev-vdW-DF2's also tested for a magnet, and the other methods have spin only where it found one. In a bond or a structure the slab's atoms are marked (s) and the layer's (l), and z is from the slab's highest atom under the layer alone. Atoms count as bonded within 1.22 times the sum of their covalent radii plus 0.1 Å, and hollows of different stacking aren't told apart. Wavenumbers are with the slab held still, so by the reduced mass the stretch of a bond to one of its atoms is too low, by up to about half where that atom is much the lighter. The layer is held still too, so the stretch of a heavy atom's bond to one of its light atoms can be several times too low. The layer's copies are spectators, and whatever the equation names is added to them. Every structure has that same count, which stay whole on the slab but are arranged anew, and its energy is taken against the layer alone, as its own search arranged it, which needn't be the lowest way. What is added can squeeze the spectators into the rest of a small cell, which can cost more than on a wide face at this coverage. Only a metal atom that is added, bare or in a complex, may bond to spectators, and not if one of its ligands is their like. Any other bond to one counts as another species, and so as another step. Whether such a layer would form, or last at a process's temperature, isn't tested here.", "the_layer_alone_in_rev-vdW-DF2": {"copies_by_their_bonds": {"C to 2 Rh": 7, "C to 1 Rh": 2, "C to 3 Rh": 1}}, "known_errors": ["Against 9 binding energies of H, O and small molecules on Ru, Rh and Ir, derived from measurements, the mean absolute error was 0.33 eV (29% of the mean size) in rev-vdW-DF2, 0.49 (43%) in r²SCAN+rVV10, 0.33 (29%) in optB88-vdW and 0.29 (25%) in RPBE. In rev-vdW-DF2, all of them were too strong. RPBE's error is mostly that of NH₃ and two alkanes, which it binds too weakly or not at all. In rev-vdW-DF2, 7 differences between them of over 0.2 eV (0.61 on average) were 25% off, and 100% had the right sign. So rev-vdW-DF2 missed our pass mark (0.2 eV and 25%, with differences under 50% off and 85% right in sign). Trends between faces are barely tested. No measured case had a halogen, a precursor or a large ligand, or was on Mo or a compound.", "That check is of clean faces. Among spectators only two values were checked, water's binding among O on Ru and CO's barrier to burning among O on Rh (with 0.44 of a layer, against the measured 0.5), and the mean absolute error was 0.18 eV (20% of the mean size) in rev-vdW-DF2, 0.33 (37%) in r²SCAN+rVV10, 0.18 (21%) in optB88-vdW and 0.27 (30%) in RPBE. These are too few for a pass.", "A lower arrangement may exist. A fragment that is no step's reactant has seldom had such a start.", "Of 161 random states and tops on covered faces, a search twice as long from another seed found one lower by over 0.1 eV for 29 (18%), by 1.12 eV at most, and only a higher one for 25. It found one for 1 of the 2 that had none.", "In 14 random cases with no spin in the narrower cells, VASP's r²SCAN+rVV10 gave the saddles' heights over their two ends within 0.008 eV of this program's on average (1.0% of their mean size), and 0.04 eV at worst."], "search": "The learned potential PET-MAD relaxed 68 starts, and then 32 changes to the lowest. Some were set aside, as a spectator broke up (9 starts). Another learned potential relaxed the lowest again. DFT relaxed 4 of the proposed structures.", "reaction": "CH4(g) → C* + 2 H2(g)", "its_energy_eV": {"covered": {"rev-vdW-DF2": 1.21, "r²SCAN+rVV10": 1.28, "optB88-vdW": 1.31, "RPBE": 1.58, "range": "0.37 eV, 28% of their mean size (0.10 eV without RPBE)", "signs": "agree"}, "clean": {"rev-vdW-DF2": 0.93, "r²SCAN+rVV10": 0.93, "optB88-vdW": 1.07, "RPBE": 1.34}}, "rise_from_the_clean_face_eV": {"rev-vdW-DF2": 0.28, "r²SCAN+rVV10": 0.35, "optB88-vdW": 0.24, "RPBE": 0.24, "range": "0.11 eV, 40% of their mean size (0.11 eV without RPBE)", "signs": "agree"}, "in_rev-vdW-DF2": {"bonded": "C to 5 Rh", "bonded_on_the_clean_face": "C to 5 Rh", "bonds_to_the_slab_Å": {"C1–Rh(s)": [1.96, 1.96, 2.0, 2.0, 2.03]}, "bader_charge_e": -0.51, "work_function_eV": {"the_layer_alone": 6.87, "with_it": 6.82}, "wavenumbers_cm-1": "412 575 639", "to_the_nearest_spectators_Å": ["C1–C(l) 2.97", "C1–C(l) 3.54", "C1–C(l) 3.54"], "structure_Å": "C1 0.00 0.00 -0.78; Rh(s) -0.75 -0.91 -2.43; Rh(s) -0.39 1.74 -1.59; Rh(s) 1.78 -0.03 -1.59; Rh(s) -1.81 -0.08 0.07; Rh(s) 0.28 -1.79 0.07; C(l) -1.29 -1.58 1.38; C(l) 0.71 3.13 0.72; C(l) 2.93 1.32 0.72"}, "run_times": ["a search for a fragment's layers with the learned potential PET-MAD (116 atoms): 4,606 s on 16 vCPUs (AMD EPYC).", "anneals by molecular dynamics, and relaxations with a learned potential, and not DFT (92 atoms): 106 s on one shared H100.", "relaxations with a learned potential, and not DFT, 2 runs (92 to 93 atoms): 2 s each on one shared H100.", "rev-vdW-DF2 relaxation of a slab in our DFT code, 8 runs (92 to 93 atoms): 141 to 471 s each on 16 vCPUs (AMD EPYC, Intel Xeon).", "rev-vdW-DF2 single point on a slab in our DFT code, with a search for lower electronic states, 3 runs (92 to 93 atoms): 31 to 1,055 s each on 16 vCPUs (AMD EPYC, Intel Xeon).", "a search for a fragment's poses with the learned potential PET-MAD (73 atoms): 63 s on 16 vCPUs (AMD EPYC).", "a search for a fragment's poses among spectators with the learned potential PET-MAD (93 atoms): 350 s on 16 vCPUs (AMD EPYC).", "r²SCAN+rVV10 single point on a slab in our DFT code, with a search for lower electronic states, 2 runs (92 to 93 atoms): 195 to 217 s each on 16 vCPUs (AMD EPYC).", "optB88-vdW single point on a slab in our DFT code, with a search for lower electronic states, 2 runs (92 to 93 atoms): 60 to 137 s each on 16 vCPUs (AMD EPYC, Intel Xeon).", "RPBE single point on a slab in our DFT code, with a search for lower electronic states, 2 runs (92 to 93 atoms): 92 to 148 s each on 16 vCPUs (AMD EPYC, Intel Xeon).", "rev-vdW-DF2 force constants of an adsorbate by finite differences in our DFT code (93 atoms): 167 s on 16 vCPUs (Intel Xeon)."]}